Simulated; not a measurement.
{"step": "a step that breaks La1–F196, La7–O166, La19–O168, La25–O64, La34–F196, O60–Si124 and O157–H197 and forms La5–O183, La19–O177, La24–O62, La34–O64, La36–H197, O60–H197 and Si124–F196, which the search gave in place of Si–O + HF → Si–F + H–O", "site": "one of the stack's own Si–O bonds", "place": "2.7 Å into the amorphous SiO₂ from interface 1, amorphous La₂O₃ under amorphous SiO₂", "stack": "amorphous La₂O₃ on amorphous SiO₂", "model": "The clean cell has 195 atoms and is 11.0 × 11.0 Å in the plane. It repeats 13 Å of amorphous La₂O₃ and 13 Å of amorphous SiO₂, with no vacuum. The periodic stack has 13 Å of amorphous La₂O₃ and 13 Å of amorphous SiO₂, with two abrupt interfaces and no hydrogen. Both glasses were melted and quenched together, with walls to keep their cations from mixing, on the learned potential NEP89, and then annealed on the learned potential PET-MAD, while a restraint kept the layers from polarising along the normal. This one was chosen from 8 that r²SCAN relaxed, by their energies, gaps, built-in fields and odd coordinations. r²SCAN aged it by keeping whichever of 280 local disturbances lowered it, and relaxed its atoms and its period at a fixed area. It is one model of many possible local structures.", "method": "Plane-wave PAW DFT in our DFT code, with waves that fade out about a cutoff of 510 eV and end at 561, the one k-point (¼, ¼, ¼) and 0.01 eV of Gaussian smearing. A model of springs sketched routes for this step, with its possible partners and the sides from which they meet. PET-MAD and another learned potential followed those, and proposed 4 routes. The meta-GGA r²SCAN took a single point at each one's top, and relaxed the ends of each, with all atoms free in a fixed lattice. It ran a climbing-image nudged elastic band of five inner images on 1 of them. The screened hybrid HSE06 then relaxed that route's ends and band again. The values in the double range-separated hybrid HISS are single points on HSE06's structures. The values in r²SCAN+rVV10 and the GGA RPBE are single points on r²SCAN's structures. The periodic images of each stage's fitted dipole are removed by this study's own model of layered dielectrics. Every functional's start, top and end were solved with a search for lower electronic states. This is one step at one site of one model, and another mechanism can be lower. The energies have no vibrations, tunnelling or temperature.", "known_errors": "Against 10 measured activation energies of H₂'s reaction with dangling bonds and of the H's loss, with zero-point terms, HSE06 was 0.35 eV off on average (16% of their size). That missed our marks, but beat predicting no change between like cases. The others' mean misses were: HISS 0.36 eV (17%), r²SCAN 0.39 eV (18%). At the Si and Ge of a channel, its barriers counted from H₂ in the gas were on average 0.33 eV too low (21%), and its energies to free an H atom 0.48 eV too high (18%). Some of the measured barriers count from H₂ dissolved in the oxide, which could move that first error by 0.1 eV (6%) either way. Those are all in Si, SiGe, SiC or SiO₂, and no other material's, passivant's or step's energy was checked. In 162 cases drawn at random, a wider search from another seed found a top over 0.1 eV lower in r²SCAN for 11, by up to 1.05 eV (65% of its barrier). In 124 cases, VASP's r²SCAN barrier on the same structures differed by 0.01 eV on average (0.9%).", "notes": ["The path was begun for the named step, so a more direct one between these ends can be much lower.", "In HSE06 and r²SCAN the step between the relaxed ends differs from its name, as O157–H197 also breaks and F196–H197 is parted at both ends.", "In HSE06 and r²SCAN an atom over 5 Å away moves by over 0.4 Å between the ends, so the energies may include a change in the stack itself.", "In HSE06 and r²SCAN the top is that of the reactants' approach, and O157–H197 breaks between later images, so no rates are given.", "The two paths differ in whether La17–O89 and La5–O183 change, so some of the functionals' spread may come from that."], "conventions": "The reaction energy is the end's less the start's. Each is this route's own local minimum, with the reactants or the products side by side, and their lowest form can lie well under it. Atoms keep their numbers in the clean stack, but for added ones and the site's own H, which follow those, and z runs across the layers. Each near atom is given in one periodic image, so a bond may cross the cell's edge. An IAO charge is an atom's charge in our DFT code's intrinsic atomic orbitals.", "bonds_in_HSE06": {"broken": ["La1–F196", "La7–O166", "La19–O168", "La25–O64", "La34–F196", "O60–Si124", "O157–H197"], "formed": ["La5–O183", "La19–O177", "La24–O62", "La34–O64", "La36–H197", "O60–H197", "Si124–F196"]}, "barrier_eV": {"HSE06": 0.91, "HISS": 0.98, "r²SCAN": 0.99, "r²SCAN+rVV10": 1.05, "RPBE": 0.89}, "reverse_barrier_eV": {"HSE06": 0.44, "HISS": 0.48, "r²SCAN": 0.45, "r²SCAN+rVV10": 0.44, "RPBE": 0.51}, "reaction_energy_eV": {"HSE06": 0.47, "HISS": 0.51, "r²SCAN": 0.55, "r²SCAN+rVV10": 0.61, "RPBE": 0.37}, "eV over the neutral site alone and HF in the gas": {"start": {"HSE06": -1.2, "HISS": -1.36, "r²SCAN": -1.49, "r²SCAN+rVV10": -1.7, "RPBE": -0.57}, "top": {"HSE06": -0.29, "HISS": -0.38, "r²SCAN": -0.49, "r²SCAN+rVV10": -0.65, "RPBE": 0.32}, "end": {"HSE06": -0.73, "HISS": -0.86, "r²SCAN": -0.94, "r²SCAN+rVV10": -1.09, "RPBE": -0.19}}, "agreement_of_the_functionals": {"spread_of_the_barrier": "0.16 eV, or 18% of HSE06's barrier", "all_give_the_reaction_energy_one_sign": true}, "paths": {"HSE06": {"distance_along_it_angstrom": [0.0, 1.59, 3.43, 5.07, 6.83, 8.32, 9.64], "uncorrected_energy_eV": [0.0, 0.37, 0.73, 0.9, 0.56, 0.62, 0.47], "lengths_angstrom": {"La1–F196": [2.43, 2.68, 4.07, 4.08, 4.47, 4.39, 4.4], "La5–O183": [3.34, 3.64, 3.59, 3.21, 3.0, 2.94, 2.93], "La7–O166": [2.86, 3.17, 3.41, 3.47, 3.59, 3.57, 3.47], "La19–O168": [2.59, 2.59, 2.62, 2.58, 2.78, 3.25, 3.42], "La19–O177": [3.22, 3.27, 3.24, 3.27, 3.0, 2.69, 2.6], "La24–O62": [3.19, 3.17, 3.19, 3.19, 3.02, 2.79, 2.64], "La25–O64": [2.65, 3.56, 4.14, 4.13, 4.12, 4.04, 3.9], "La34–O64": [4.05, 3.16, 2.77, 2.77, 2.71, 2.64, 2.61], "La34–F196": [2.52, 2.56, 3.47, 3.82, 4.3, 4.13, 4.17], "La36–H197": [3.07, 3.0, 2.93, 2.93, 2.99, 2.71, 2.53], "O60–Si124": [1.68, 1.68, 1.76, 2.24, 3.36, 3.22, 3.21], "O60–H197": [2.4, 2.35, 2.28, 2.46, 2.87, 2.01, 0.99], "Si124–F196": [3.84, 3.5, 1.83, 1.67, 1.62, 1.61, 1.61], "O157–H197": [0.96, 0.96, 0.96, 0.96, 0.96, 0.97, 1.74], "F196–H197": [2.47, 2.22, 2.12, 1.82, 1.83, 2.06, 2.28]}}, "r²SCAN": {"distance_along_it_angstrom": [0.0, 1.67, 3.47, 5.14, 6.65, 7.74, 8.85], "uncorrected_energy_eV": [0.0, 0.29, 0.87, 0.99, 0.66, 0.69, 0.54], "lengths_angstrom": {"La1–F196": [2.42, 2.57, 3.87, 4.12, 4.46, 4.37, 4.4], "La7–O166": [2.86, 3.03, 3.35, 3.45, 3.56, 3.55, 3.47], "La17–O89": [2.82, 3.95, 3.98, 4.27, 3.98, 4.04, 3.95], "La19–O168": [2.56, 2.64, 2.69, 2.71, 2.9, 2.99, 3.17], "La19–O177": [3.16, 3.13, 3.08, 3.05, 2.83, 2.77, 2.66], "La24–O62": [3.38, 2.99, 2.98, 2.98, 2.9, 2.82, 2.71], "La25–O64": [2.64, 3.23, 4.03, 4.06, 4.05, 4.02, 3.92], "La34–O64": [3.97, 3.32, 2.73, 2.69, 2.65, 2.65, 2.63], "La34–F196": [2.53, 2.53, 3.21, 3.78, 4.23, 4.05, 4.14], "La36–H197": [3.08, 3.0, 2.87, 2.91, 2.97, 2.6, 2.53], "O60–Si124": [1.68, 1.68, 1.71, 2.27, 3.26, 3.15, 3.17], "O60–H197": [2.49, 2.45, 2.28, 2.45, 2.81, 1.77, 0.99], "Si124–F196": [3.9, 3.64, 2.23, 1.67, 1.62, 1.61, 1.61], "O157–H197": [0.96, 0.96, 0.97, 0.97, 0.97, 0.99, 1.75], "F196–H197": [2.46, 2.19, 2.03, 1.85, 1.83, 2.16, 2.27]}}}, "hydrogen's_vibrations_in_r²SCAN": {"moving_atoms_with_all_others_held": ["H197"], "harmonic_modes_per_cm": {"start": [415, 941, 3660], "top": [469, 935, 3612], "end": [724, 1238, 3093]}, "note": "The top's unstable mode needs atoms that are held here, so it isn't among these, and the top's zero-point term keeps a mode too many.", "zero_point_energy_to_add_eV": {"barrier": {"H": 0.0, "D": 0.0}, "reverse_barrier": {"H": -0.002, "D": -0.002}, "reaction_energy": {"H": 0.002, "D": 0.002}}}, "electrons_in_HSE06": {"gap of amorphous La₂O₃, eV": 4.72, "start": {"iao_charges": {"F196": -0.49, "H197": 0.41, "O60": -0.91, "Si124": 1.81}}, "top": {"iao_charges": {"F196": -0.51, "H197": 0.41, "O60": -0.92, "Si124": 1.83}}, "end": {"iao_charges": {"F196": -0.52, "H197": 0.39, "O60": -0.81, "Si124": 1.89}}}, "ends_in_HSE06": {"start": [{"atom": "F196", "bonds_angstrom": {"La1": 2.428, "La36": 2.449, "La34": 2.524}, "bond_angles_degrees": [96.4, 101.7, 112.2]}, {"atom": "H197", "bonds_angstrom": {"O157": 0.96}}, {"atom": "O60", "bonds_angstrom": {"Si99": 1.672, "Si124": 1.676, "La36": 2.853}, "bond_angles_degrees": [110.8, 124.0, 124.8]}, {"atom": "Si124", "bonds_angstrom": {"O172": 1.613, "O46": 1.615, "O148": 1.624, "O60": 1.676}, "bond_angles_degrees": [104.4, 105.1, 107.3, 110.5, 111.6, 117.8]}], "end": [{"atom": "F196", "bonds_angstrom": {"Si124": 1.605, "La36": 2.77}, "bond_angles_degrees": [138.3]}, {"atom": "H197", "bonds_angstrom": {"O60": 0.99, "La36": 2.531}, "bond_angles_degrees": [81.1]}, {"atom": "O60", "bonds_angstrom": {"H197": 0.99, "Si99": 1.619}, "bond_angles_degrees": [112.0]}, {"atom": "Si124", "bonds_angstrom": {"O148": 1.602, "F196": 1.605, "O46": 1.607, "O172": 1.614}, "bond_angles_degrees": [101.9, 103.8, 109.6, 112.0, 113.9, 114.7]}]}, "near_atoms_in_HSE06_angstrom": {"start": {"H197": [0.04, 0.19, 0.07], "O157": [0.69, -0.31, -0.43], "F196": [-0.94, 0.71, -2.14], "Si120": [2.27, -0.16, 0.03], "O60": [-1.49, -1.55, 0.69], "O161": [2.38, 1.33, 0.64], "La36": [-0.96, -1.74, -2.1], "Si124": [-2.79, -0.54, 0.99], "O80": [2.64, -1.26, 1.16], "O136": [0.52, 2.13, 2.28], "Si99": [-0.72, -2.46, 1.87], "O64": [0.89, 3.1, -2.16], "O38": [-1.44, 3.05, -0.65], "La1": [1.25, 0.95, -3.15], "O150": [-0.53, -1.43, 3.11], "O148": [-2.92, -0.51, 2.6], "O46": [-2.46, 0.99, 0.57], "O145": [0.74, -3.03, 1.51], "Si111": [-1.7, -0.46, 3.69], "Si102": [-2.85, 2.25, -0.4], "O151": [0.76, -3.29, -1.46], "Si113": [2.35, -2.75, 1.74], "O172": [-4.04, -1.1, 0.14], "O45": [-2.05, -0.93, -3.98], "O63": [-3.56, 1.69, -1.71], "La7": [2.87, -2.67, -2.6], "O181": [-3.15, -2.9, -1.64], "O43": [-1.79, -3.61, 2.26], "La34": [-2.44, 1.65, -3.94], "Si106": [-4.48, -2.31, -0.94], "O183": [-3.88, 3.37, 0.25], "La25": [3.31, 4.14, -2.45], "La24": [-3.93, -2.22, -4.33], "O62": [-4.86, 0.83, -4.25], "O177": [3.43, -3.28, -4.62], "O166": [1.54, -5.16, -3.09], "La5": [-3.01, -5.49, -2.17], "O168": [5.49, 3.26, -6.9], "La19": [-5.46, -5.45, -5.69]}, "top, those over 0.1 Å from the start": {"H197": [0.0, 0.0, 0.0], "O157": [0.76, -0.21, -0.56], "F196": [-1.77, 0.12, -0.43], "O60": [-1.36, -1.98, 0.51], "O161": [2.5, 1.25, 0.81], "La36": [-0.91, -2.02, -1.92], "Si124": [-2.86, -0.33, 0.74], "O80": [2.42, -1.3, 1.24], "O136": [0.57, 2.31, 2.24], "Si99": [-0.69, -2.7, 1.77], "O64": [-0.3, 2.44, -2.22], "O38": [-1.55, 2.98, 0.02], "La1": [1.29, 0.9, -3.0], "O150": [-0.42, -1.62, 2.97], "O148": [-2.7, -0.64, 2.33], "O46": [-3.41, 1.22, 0.89], "O145": [0.79, -3.34, 1.55], "Si111": [-1.57, -0.61, 3.48], "Si102": [-3.09, 2.44, -0.13], "O151": [0.85, -3.63, -1.55], "Si113": [2.29, -2.8, 1.82], "O172": [-4.03, -1.12, -0.05], "O45": [-1.91, -0.81, -3.64], "O63": [-3.52, 2.03, -1.62], "O181": [-3.21, -2.99, -1.77], "O43": [-1.75, -3.82, 2.28], "La34": [-2.42, 1.71, -3.84], "Si106": [-4.5, -2.34, -1.04], "O183": [-3.97, 3.75, 0.31], "La25": [3.43, 4.2, -2.45], "La24": [-3.86, -2.14, -4.28], "O62": [-4.84, 0.89, -4.07], "O177": [3.36, -3.41, -4.55], "O166": [1.38, -5.68, -3.15], "La5": [-3.11, -5.53, -2.26], "O168": [5.52, 3.19, -6.81]}, "end, those over 0.1 Å from the start": {"H197": [-0.15, -1.42, 0.36], "O157": [0.7, -0.35, -0.71], "F196": [-1.96, -0.13, -0.2], "Si120": [2.15, -0.26, -0.02], "O60": [-0.74, -2.2, 0.51], "O161": [2.41, 1.19, 0.69], "La36": [-0.83, -1.88, -2.04], "Si124": [-3.16, -0.12, 0.86], "O80": [2.3, -1.36, 1.18], "O136": [0.58, 2.32, 2.22], "Si99": [-0.44, -2.91, 1.94], "O64": [-0.2, 2.59, -2.26], "O38": [-1.52, 2.97, -0.04], "La1": [1.28, 0.89, -3.0], "O150": [-0.42, -1.74, 3.06], "O148": [-2.69, -0.67, 2.3], "O46": [-3.5, 1.44, 0.96], "O145": [1.02, -3.57, 1.9], "Si111": [-1.56, -0.66, 3.47], "Si102": [-3.07, 2.5, -0.22], "O151": [0.92, -3.54, -1.58], "Si113": [2.46, -2.8, 1.87], "O172": [-4.31, -1.0, 0.15], "O45": [-1.86, -0.62, -3.69], "O63": [-3.47, 1.87, -1.63], "La7": [2.93, -2.59, -2.6], "O181": [-3.07, -2.71, -1.56], "O43": [-1.67, -3.92, 2.21], "La34": [-2.18, 1.93, -3.82], "O183": [-3.9, 3.88, 0.04], "La24": [-3.89, -1.79, -4.3], "O62": [-4.98, 0.62, -4.19], "O177": [3.51, -3.5, -4.56], "O166": [1.34, -5.61, -3.17], "La5": [-3.14, -5.27, -2.1], "O168": [5.47, 2.95, -7.02], "La19": [-5.57, -5.04, -5.38]}}, "run_times": ["r²SCAN relaxation in our DFT code (195 atoms): 94 s on 16 vCPUs (AMD EPYC).", "r²SCAN single point with a search for lower states in our DFT code, 4 runs (195 to 197 atoms): 114 to 309 s each on 16 vCPUs (AMD EPYC, Intel Xeon).", "sketches of the reaction's routes from a model of springs: 9 s on 2 vCPUs (AMD EPYC).", "searches for saddles and their ends with a learned potential, and not DFT (197 atoms): 46 s on one shared H100.", "r²SCAN single point in our DFT code, 4 runs (197 atoms): 50 to 140 s each on 16 vCPUs (AMD EPYC, AMD EPYC 9755, Intel Xeon).", "r²SCAN relaxation of a reaction's end in our DFT code, 10 runs (197 atoms): 134 to 1,106 s each on 16 vCPUs (AMD EPYC, Intel Xeon, Intel Xeon 6975P-C).", "search of the reaction's routes with the learned potential PET-MAD (197 atoms): 805 s on 16 vCPUs (AMD EPYC).", "r²SCAN elastic band in our DFT code, 2 runs (197 atoms): 837 to 1,802 s each on 16 vCPUs (Intel Xeon).", "HSE06 relaxation in our DFT code (195 atoms): 438 s on 16 vCPUs (AMD EPYC).", "HSE06 single point with a search for lower states in our DFT code (195 atoms): 28 s on one H200.", "HSE06 relaxation of a reaction's end in our DFT code, 2 runs (197 atoms): 555 to 930 s each on 16 vCPUs (AMD EPYC, Intel Xeon).", "HSE06 elastic band in our DFT code (197 atoms): 2,261 s on 32 vCPUs (Intel Xeon).", "HSE06 single point with a search for lower states in our DFT code, 3 runs (197 atoms): 32 s each on one H100.", "HISS single point with a search for lower states in our DFT code, 3 runs (197 atoms): 45 to 46 s each on one H100.", "HISS single point with a search for lower states in our DFT code (195 atoms): 43 s on one H200.", "RPBE single point with a search for lower states in our DFT code, 4 runs (195 to 197 atoms): 89 to 130 s each on 16 vCPUs (AMD EPYC, Intel Xeon 6975P-C).", "r²SCAN+rVV10 single point with a search for lower states in our DFT code, 4 runs (195 to 197 atoms): 135 to 323 s each on 16 vCPUs (AMD EPYC, AMD EPYC 9755, Intel Xeon).", "r²SCAN displacements of hydrogen in our DFT code, 3 runs (197 atoms): 166 to 322 s each on 16 vCPUs (AMD EPYC, Intel Xeon)."]}